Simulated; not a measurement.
{"formula": "CuCdGaS3", "space_group": "Cm", "property": "Seebeck coefficient against doping and temperature", "of": {"carriers": "holes"}, "method": {"name": "Boltzmann equation at a constant relaxation time, on r²SCAN's bands with spin–orbit coupling", "program": "The DFT code and BoltzTraP2 26.3.1", "known_error": "In our tests on 18 doped crystals with gaps under 1 eV in r²SCAN, it missed 76 measured coefficients by 24 μV/K in the median, and nine in ten by under 100."}, "notes": ["BoltzTraP2 interpolated the bands from 374 k-points that symmetry leaves distinct, and misses further points near the edges by about 1 meV.", "Each mass is that of one parabolic band with as many holes and the same conductivity or Seebeck coefficient. Those are of the holes alone, and count the undoped crystal's own among them.", "While one sign of carrier conducts, the coefficient depends on how the relaxation time changes with energy, and not on its length. The second set of values has scattering in proportion to the density of states, which in doped crystals missed measurements by more, nearly always falling short, and sometimes had the wrong sign.", "The highest power factor is sought among the dopings of 10¹⁷ to 10²¹ per cm³ that give the coefficient the carriers' own sign, and leave the Fermi level within 0.5 eV of the gap.", "Doping only moves the Fermi level in the static crystal's bands, which is crude at 10²¹ per cm³. Phonon drag and polarons are left out, and whether the crystal can be so doped or so heated isn't calculated.", "The remaining notes are on the crystal's structure and ground state.", "r²SCAN puts Cu's and Ag's filled d levels too high, so such a compound's gap is typically 0.6 to 1.1 eV too narrow, and can close."], "caution": "Some of these results are doubtful; see the notes after them.", "values": {"net_doping_per_cm3": [1e+18, 1e+19, 1e+20, 1e+21], "seebeck_coefficient_microvolt_per_K": {"300 K": [588, 390, 194, 40], "600 K": [512, 454, 259, 81], "900 K": [-139, 357, 299, 116]}, "seebeck_coefficient_with_scattering_by_density_of_states_microvolt_per_K": {"300 K": [564, 366, 175, 16], "600 K": [-418, 361, 231, 46], "900 K": [-309, -318, 210, 74]}, "seebeck_coefficient_by_axis_microvolt_per_K": {"best conducting": {"300 K": [588, 390, 194, 41], "600 K": [587, 456, 260, 82], "900 K": [39, 429, 300, 115]}, "second": {"300 K": [587, 388, 193, 32], "600 K": [374, 446, 251, 63], "900 K": [-265, 218, 284, 99]}, "third": {"300 K": [617, 419, 226, 76], "600 K": [-401, 462, 323, 162], "900 K": [-362, -266, 382, 249]}}, "conductivity_over_relaxation_time_1e18_per_ohm_m_s": {"300 K": [0.034, 0.34, 3.3, 24], "600 K": [0.034, 0.29, 2.9, 22], "900 K": [0.23, 0.3, 2.4, 20]}, "conductivity_over_relaxation_time_by_axis_1e18_per_ohm_m_s": {"best conducting": {"300 K": [0.087, 0.87, 8.4, 62], "600 K": [0.08, 0.74, 7.2, 57], "900 K": [0.34, 0.7, 6.2, 51]}, "second": {"300 K": [0.016, 0.15, 1.5, 10], "600 K": [0.017, 0.13, 1.2, 9.0], "900 K": [0.2, 0.15, 1.0, 7.6]}, "third": {"300 K": [0.00064, 0.0064, 0.066, 0.89], "600 K": [0.0041, 0.0081, 0.079, 1.0], "900 K": [0.16, 0.048, 0.11, 1.3]}}, "undoped_seebeck_coefficient_microvolt_per_K": {"600 K": -296, "900 K": -206}, "undoped_seebeck_coefficient_with_scattering_by_density_of_states_microvolt_per_K": {"600 K": -439, "900 K": -288}, "undoped_seebeck_coefficient_by_axis_microvolt_per_K": {"best conducting": {"600 K": -108, "900 K": -69}, "second": {"600 K": -407, "900 K": -291}, "third": {"600 K": -492, "900 K": -345}}, "undoped_conductivity_over_relaxation_time_1e18_per_ohm_m_s": {"600 K": 0.028, "900 K": 0.28}, "undoped_conductivity_over_relaxation_time_by_axis_1e18_per_ohm_m_s": {"best conducting": {"600 K": 0.038, "900 K": 0.37}, "second": {"600 K": 0.025, "900 K": 0.24}, "third": {"600 K": 0.022, "900 K": 0.22}}, "undoped_carriers_of_each_sign_per_cm3": {"600 K": 1.5e+17, "900 K": 1.7e+18}, "fermi_level_below_the_valence_band_top_eV": {"300 K": [-0.12, -0.06, 0.01, 0.16], "600 K": [-0.29, -0.17, -0.04, 0.15], "900 K": [-0.41, -0.29, -0.11, 0.12]}, "conductivity_mass_in_electron_masses": {"300 K": [0.82, 0.82, 0.85, 1.2], "600 K": [0.96, 0.96, 0.99, 1.3], "900 K": [1.1, 1.1, 1.2, 1.4]}, "seebeck_mass_in_electron_masses": {"300 K": [2.1, 2.1, 2.0, 1.4], "600 K": [1.7, 1.7, 1.7, 1.4], "900 K": [1.6, 1.6, 1.6, 1.4]}, "highest_power_factor_over_relaxation_time_1e10_W_per_m_K2_s": {"300 K": 13, "600 K": 23, "900 K": 31}, "doping_at_that_power_factor_per_cm3": {"300 K": 1e+20, "600 K": 3e+20, "900 K": 4e+20}, "seebeck_coefficient_at_that_power_factor_microvolt_per_K": {"300 K": 172, "600 K": 176, "900 K": 176}, "gap_of_these_bands_eV": 0.56}, "structure": {"cell": {"a": 12.859, "b": 3.847, "c": 5.548, "beta": 115.39}, "sites": [["Cu", "2a", 0, 0, 0], ["Cd", "2a", 0.3315, 0, 0.3166], ["Ga", "2a", 0.6579, 0, 0.6318], ["S", "2a", 0.1497, 0, 0.87], ["S", "2a", 0.5075, 0, 0.2279], ["S", "2a", 0.8307, 0, 0.6121]], "relaxed_in": "r²SCAN", "starting_structure": "a calculated one, made by putting other elements into a structure from the Materials Project or the Crystallography Open Database and relaxing it with the learned potential PET-OMat"}, "ground_state": {"method": "r²SCAN", "program": "dft", "energy_above_hull_meV_per_atom": 28, "magnetic_order": "none"}, "notes_on_the_results": {"notes": ["The undoped crystal's own electrons and holes change the coefficient by 10 μV/K or more up to 10¹⁸ per cm³ at 600 K and up to 10¹⁹ at 900 K, and the second set's often at heavier doping and lower temperature too. Those values, of which some even have their sign reversed, hang on the gap, and on giving electrons and holes the same relaxation time. r²SCAN usually makes a gap too narrow. HSE06 gives these bands a gap of 1.42 eV.", "The bands have a gap of 0.56 eV, against a gap of 0.57 eV without spin–orbit coupling.", "Within 0.3 eV of their top, the valence bands have maxima at Γ (one valley).", "The undoped values hang on the gap, and the coefficient above all on the assumption that electrons and holes have the same relaxation time. At 300 K the gap is too wide for the sums to give them.", "The values without an axis are for grains of all orientations side by side. In so low a symmetry the axes are the conductivity's principal ones, which are found anew at each doping and temperature. It can conduct under 5% as well along the third as it does at best, so the coefficient there is of little use, and a few carriers of the other sign can set it."]}, "run_times": {"this_property": ["r²SCAN+SOC single point with band energies, 4 runs (6 atoms, 144 k-points): from 12 s (bands at 5 k-points) to 26 s (bands at 173 k-points) on 16 vCPUs (AMD EPYC), summing to 84 s.", "BoltzTraP2, band interpolation and Boltzmann transport (6 atoms, 8 bands, 374 irreducible k-points): 28 s on 4 vCPUs (Intel Xeon).", "BoltzTraP2, band interpolation and search for valleys (6 atoms, 8 bands, 374 irreducible k-points): 25 s on 4 vCPUs (Intel Xeon).", "Together these used 26 vCPU-minutes."]}}